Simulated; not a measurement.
{"formula": "Tl3U2VSe6", "space_group": "C2/m", "property": "magnetic ground state among collinear orders", "method": {"name": "r²SCAN+rVV10", "program": "dft", "known_error": "On compounds of Ce, Yb and the actinides in our tests, it told rightly whether a magnet has a net moment or is an antiferromagnet in 29 of 41, and gave moments to 30 of 43 that have no magnetic order. Its competing phases and elements may have used any of our builds. Put on one zero, their energies agreed within 0.13 meV per atom in nine of ten, but about one magnetic run in fifty ended in another state."}, "notes": ["The moments are spins alone, and a site's is that within a sphere whose radius is about 0.4 of its atom's shortest bond.", "A label such as Se1 counts that element's sites, in the structure's order.", "The values with spin–orbit coupling rest on a further run, with no atom moved and the spins started along c. All the others leave it out. A small change in an actinide's spin doesn't show that the coupling matters little.", "A partly filled 5f shell has several states in r²SCAN, and a calculation can end in one that is up to 0.1 eV per atom above the lowest, with another gap and another ranking of the magnetic orders.", "The moments on uranium are the spins alone, without the orbital moment, which opposes the spin and is usually as large or larger. The real moments on uranium, and their order, may be quite different, or they may vanish.", "r²SCAN puts the filled 5f levels of uranium too high and the empty ones too low, so the real gap may be much wider than r²SCAN's."], "caution": "Some of these results are doubtful; see the notes after them.", "structure": {"cell": {"a": 7.021, "b": 12.296, "c": 8.085, "beta": 107.05}, "sites": [["Tl", "2a", 0, 0, 0], ["Tl", "4g", 0, 0.3271, 0], ["U", "4h", 0, 0.165, 0.5], ["V", "2d", 0, 0.5, 0.5], ["Se", "4i", 0.2542, 0, 0.7079], ["Se", "8j", 0.2252, 0.342, 0.7004]], "relaxed_in": "r²SCAN+rVV10", "starting_structure": "a calculated one from the Alexandria database"}, "values": {"magnetic_order": "ferromagnetic", "kind_of_order_is_decided_in_this_method": false, "net_moment_μB_per_formula_unit": 8.0, "magnetisation_T": 0.28, "site_moments_μB": {"U": 2.38, "V": 2.47, "Se1": -0.05, "Se2": -0.05}, "with_spin_orbit": {"sizes_of_spin_moments_μB": {"U": 2.23, "V": 2.48}, "net_spin_moment_μB_per_formula_unit": 7.76}, "without_it_on_the_same_k_points": {"sizes_of_spin_moments_μB": {"U": 2.38, "V": 2.47}, "net_spin_moment_μB_per_formula_unit": 8.0}, "list_of_orders": [{"order": "parallel spins", "energy_meV_per_magnetic_atom": 0}, {"order": "spins opposed in none of the U–V pairs at 4.05 Å, none at 4.13 Å and half at 8.08 Å", "energy_meV_per_magnetic_atom": 0.6}, {"order": "spins opposed in none of the U–V pairs at 4.05 Å, none at 4.13 Å and all at 8.08 Å", "energy_meV_per_magnetic_atom": 1.2}, {"order": "spins opposed in half of the U–V pairs at 4.05 Å, all at 4.13 Å and half at 8.08 Å", "energy_meV_per_magnetic_atom": 3.6}, {"order": "spins opposed in all of the U–V pairs at 4.05 Å, all at 4.13 Å and none at 8.08 Å", "energy_meV_per_magnetic_atom": 20}, {"order": "U opposed to V (spins opposed in all of the U–V pairs at 4.05 Å, all at 4.13 Å and all at 8.08 Å)", "energy_meV_per_magnetic_atom": 21}]}, "ground_state": {"method": "r²SCAN+rVV10", "program": "dft", "energy_above_hull_meV_per_atom": 23}, "notes_on_the_results": {"notes": ["Opposed spins lay about as low or lower in the rougher runs, and that order may not have been relaxed in the structure by which parallel spins then gained, so the kind of order isn't decided.", "By their coarse meshes of k-points, the list's energies can be several meV off.", "This is the lowest state found from 13 collinear starts. The list's distances and energies, per U or V atom, are from rougher runs with fewer k-points, on the structure to which parallel spins first relaxed. With the two compared states relaxed and with the full k-points, the best other state of short period (spins opposed in half of the pairs at 4.05 Å, all at 4.13 Å and half at 8.08 Å) lies 18.6 meV per U or V atom higher. An order that turns over less often, as with two layers up and two down, or unevenly, as with one spin in four, lies closer to parallel spins, at +0.6 meV per U or V atom in the rougher runs, but isn't counted as the best other state. The list leaves out further states, from +21 up.", "Parallel spins gain 19.7 meV per U or V atom by a distortion that changes the crystal's symmetry, to which an opposed order led. Much of that gain may come from another filling of the f orbitals, and not from the atoms' moves.", "A distortion to a lower symmetry strains the crystal by up to 1.0% and shifts atoms by up to 0.02 Å, which is averaged out in the structure that is given. Before that averaging, U has 6 Se at 2.86 to 2.92 Å.", "Another order, which lay 1.2 meV per U or V atom above parallel spins in the rougher runs, has no final run on this state's structure. So their lead may be smaller."]}}